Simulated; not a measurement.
{"formula": "Ba2CaSnS4", "space_group": "P2/m", "property": "Mössbauer parameters", "of": {"nucleus": "119Sn"}, "method": {"name": "r²SCAN+rVV10", "program": "dft", "known_error": "In our tests its isomer shifts missed 27 measured ones by 0.12 mm/s on average, and its splittings were typically a quarter off, and too large for tin(II)."}, "notes": ["The parameters are for atoms at rest. Velocities are for the γ ray of 23.87 keV. The splitting has the sign of eQVzz, for the excited level's tabulated quadrupole moment Q of −132 mb (Stone, IAEA, INDC(NDS)-0833, 2021).", "The isomer shift is against CaSnO₃ or SnO₂, from the density at the nucleus by a straight line that is fitted to the measured shifts of 27 sites. How well it ranks similar crystals hasn't been tested.", "Spin–orbit coupling is left out, which can move the gradients at and beside Sn. In our tests it moved some heavy elements' by next to nothing, and Bi's in Bi₂Se₃ by over half.", "The remaining notes are on the crystal's structure and ground state.", "The gap in r²SCAN+rVV10 is typically 20 to 30% too narrow, by our tests."], "structure": {"cell": {"a": 7.408, "b": 4.292, "c": 7.477, "beta": 109.38}, "sites": [["Ba", "1a", 0, 0, 0], ["Ba", "1f", 0, 0.5, 0.5], ["Ca", "1e", 0.5, 0.5, 0], ["Sn", "1g", 0.5, 0, 0.5], ["S", "2m", 0.2748, 0, 0.7629], ["S", "2n", 0.2722, 0.5, 0.2517]], "relaxed_in": "r²SCAN+rVV10", "starting_structure": "a calculated one from the Alexandria database"}, "values": {"sites": {"Sn": {"isomer_shift_mm_per_s": 4.08, "quadrupole_splitting_mm_per_s": -0.03, "Vzz_1e21_V_per_m2": 0.3, "asymmetry": 0.59, "Vzz_axis": "at 47° to its shortest bond (to S)"}}}, "ground_state": {"method": "r²SCAN+rVV10", "program": "dft", "energy_above_hull_meV_per_atom": 99, "magnetic_order": "none"}, "notes_on_the_results": {"notes": ["By Löwdin's projections, Sn's valence shell holds 1.91 s and 1.55 p electrons, of which the p orbital along the axis of Vzz holds 0.51 electrons, and the two across it 0.52 each on average. These counts move charge from anions to cations, so they compare only between sites with like neighbours, and to about 0.03 electron. In our tests an imbalance of under 0.2 electron followed the gradient poorly. In a few test crystals an s electron was worth about +3.6 mm/s of shift, and a p electron −0.4."]}, "run_times": {"this_property": ["r²SCAN+rVV10 single point with electric field gradients (8 atoms, 168 k-points): 20 s on 4 vCPUs (AMD EPYC).", "r²SCAN+rVV10 single point (8 atoms, 168 k-points): 25 s on 4 vCPUs (AMD EPYC).", "Together these used 3.0 vCPU-minutes."]}}